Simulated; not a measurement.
{"formula": "Ca3Al3SbSi2O14", "space_group": "P321", "property": "surface energy and band edges", "of": {"face": "(1 1 -2 1)", "terminations": ["O (out of SiO2), with O at 0.99 Å beneath it as cut", "2 O, with O at 0.30 Å, SiO (out of SiO2) at 0.82 Å and SiO at 1.03 Å beneath it as cut"]}, "method": {"name": "r²SCAN on a slab", "program": "dft"}, "notes": ["The cut isn't flat, but goes round some atoms.", "The cut breaks 11.3 Ca–O (2.38 to 2.85 Å), 3.4 Sb–O (1.97 Å), 1.1 Al–O (1.77 Å) and 1.1 Si–O (1.64 Å) bonds per nm², for the two new faces together.", "The slab's two sides differ, so its energy and stress are their means, and any pair of numbers is in the order of the terminations.", "The slab is bare and stoichiometric. A learned potential (PET-OMat) chose its cut and starting positions, from which r²SCAN relaxed it, with its middle held.", "The values leave out spin–orbit coupling.", "The remaining notes are on the crystal's structure and ground state.", "The gap in r²SCAN is typically 20 to 30% too narrow, by our tests."], "caution": "Some of these results are doubtful; see the notes after them.", "values": {"mean_surface_energy_J_per_m2": null, "ionisation_energy_eV": null, "electron_affinity_eV": null}, "structure": {"cell": {"a": 8.019, "c": 4.92}, "sites": [["Ca", "3e", 0.4254, 0, 0], ["Al", "3f", 0.7441, 0, 0.5], ["Sb", "1a", 0, 0, 0], ["Si", "2d", "1/3", "2/3", 0.4586], ["O", "2d", "1/3", "2/3", 0.7836], ["O", "6g", 0.0928, 0.227, 0.7608], ["O", "6g", 0.1562, 0.6849, 0.323]], "relaxed_in": "r²SCAN", "starting_structure": "a calculated one from the Materials Cloud three-dimensional crystals database, as copied in the data set Massive Atomic Diversity", "slab": {"atoms": 138, "thickness_A": 18.6, "surface_cell": {"a": 9.41, "b": 9.41, "gamma": 95.2}}}, "ground_state": {"method": "r²SCAN", "program": "dft", "energy_above_hull_meV_per_atom": 3, "magnetic_order": "none"}, "notes_on_the_results": {"notes": ["More than 3.5 Å below the face, neighbouring atoms move 0.5 Å against each other as the slab relaxes, so it may no longer be a piece of this crystal. So its figures are unreliable, and none is given as a value."], "on_the_method": {"known_error": "None applies, since it gives no value."}}, "run_times": {"this_property": ["The learned potential PET-OMat, first guess at the structure, which DFT may not use (23 atoms): 11 s on 4 vCPUs (Intel Xeon).", "The learned potential PET-OMat, screening and relaxations of candidate slabs, 5 runs (at most 128 atoms): from 95 s (1 face) to 9.8 min (13 faces) on 16 vCPUs, summing to 19 min.", "r²SCAN relaxation in a fixed cell (46 atoms, 8 k-points, cell with vacuum, 7 steps): 73 s on 4 vCPUs (Intel Xeon 6975P-C).", "r²SCAN relaxation in a fixed cell, 3 runs (cell with vacuum): from 50 s (69 atoms, 8 k-points, 7 steps) to 2.2 min (138 atoms, 4 k-points, 8 steps) on 16 vCPUs (AMD EPYC), summing to 4.6 min.", "r²SCAN single point, 10 runs: from 21 s (23 atoms, 72 k-points) to 4.9 min (23 atoms, 714 k-points) on 4 vCPUs, summing to 17 min.", "r²SCAN single point, 19 runs: from 38 s (69 atoms, 15 k-points, cell with vacuum) to 8.4 min (138 atoms, 36 k-points, cell with vacuum) on 16 vCPUs (AMD EPYC), summing to 72 min.", "r²SCAN single point with band energies, 2 runs (cell with vacuum): 1.9 min (69 atoms, 15 k-points, bands at 22 k-points) and 4.3 min (138 atoms, 9 k-points, bands at 14 k-points) on 16 vCPUs (AMD EPYC).", "r²SCAN single point with band energies, 2 runs (23 atoms, 36 k-points, bands at 1 k-point): 14 s each on 4 vCPUs (AMD EPYC).", "HSE06 single point with band energies (23 atoms, 36 k-points, bands at 3 k-points): 38 s on 16 vCPUs (Intel Xeon).", "HSE06 single point (46 atoms, 6 k-points, cell with vacuum): 10 min on 16 vCPUs (AMD EPYC).", "Together these used 31 vCPU-hours.", "These runs were for 8 cuts of its faces together."]}}